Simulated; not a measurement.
{"formula": "RbAgMnBr6", "space_group": "P312", "property": "band gap", "method": {"name": "HSE06, without phonons or spin–orbit coupling", "program": "dft", "known_error": "In our tests on 44 magnetic insulators of 3d metals, HSE06 missed the measured gap, mostly an edge of absorption, by 0.7 eV on average, and was usually too wide."}, "notes": ["The least direct gap is taken within one spin.", "HSE06's band edges were sought on its k-mesh, at points where the ground state's bands lie at or near their edges, and where its own levels pointed to a narrower gap. So a place that symmetry doesn't fix is usually taken from those bands, and is only rough.", "HSE06 can hold up moments and open a false gap in a compound that is really a metal, as many with one d electron or a mixed valence are.", "Coordinates of k are in the reciprocal axes of the conventional cell.", "The remaining notes are on the crystal's structure and ground state.", "r²SCAN+U+rVV10 can choose the wrong magnetic order, or give one to a crystal that really has none."], "caution": "The crystal's structure or ground state is in some doubt; see the notes after the results.", "values": {"band_gap_eV": 0.51, "gap_type": "indirect", "valence_top_at": "near k = (0, 0, 0.11)", "conduction_bottom_at": "near k = (0.67, −0.33, 0.22)", "least_direct_gap_eV": 0.67, "least_direct_gap_at": "K", "sizes_of_the_largest_moments_within_atomic_spheres_μB": {"Mn": 4.47, "Ag": 0.44, "Br": 0.17}}, "structure": {"cell": {"a": 6.858, "c": 7.447}, "sites": [["Rb", "1a", 0, 0, 0], ["Ag", "1d", "1/3", "2/3", 0.5], ["Mn", "1f", "2/3", "1/3", 0.5], ["Br", "6l", 0.3774, 0.0034, 0.7081]], "relaxed_in": "r²SCAN+U+rVV10 (U = 1.7 eV on Mn)", "starting_structure": "a calculated one from the Alexandria database"}, "ground_state": {"method": "r²SCAN+U+rVV10", "program": "dft", "energy_above_hull_meV_per_atom": 109, "band_gap_eV": 0.09, "magnetic_order": "ferrimagnetic", "kind_of_order_is_decided_in_this_method": false}, "notes_on_the_results": {"notes": ["Both edges belong to the majority spin.", "The remaining notes are on the crystal's structure and ground state.", "The magnetic order is undecided, since the lowest states are too close to rank with confidence."]}, "run_times": {"this_property": ["HSE06 single point with band energies, 3 runs (9 atoms, 3×3×3 k-mesh, spin-polarised): from 62 s (bands at 6 k-points) to 71 s (bands at 5 k-points) on 16 vCPUs, summing to 3.3 min.", "PBEsol+U single point, 6 runs (9 atoms, 12 k-points, spin-polarised): 12 to 15 s each on 4 vCPUs (Intel Xeon), summing to 85 s.", "PBEsol+U search for the lowest filling of the orbitals (9 atoms, 12 k-points, spin-polarised, light settings): 10 s on 4 vCPUs (Intel Xeon).", "Together these used 59 vCPU-minutes."]}}